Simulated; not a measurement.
{"fragment": "O", "formula": "O", "face": "Mo₅Si₃(110)", "about": "Part of a network of reactions for the thermal atomic layer deposition of Mo5Si3 on itself. The slab was cut from the crystal at rev-vdW-DF2's lattice (a = 9.661, c = 4.905 Å), and is 6.8 Å thick, with its lowest 39% of atoms held and Si outermost. In rev-vdW-DF2 it had the lowest surface energy of 18 endings of 3 low-index faces that aren't polar, each in its smallest cell, at chemical potentials midway between those of the film's equilibria with its two neighbouring solids. In rev-vdW-DF2's tests of this slab with Cl, CO and an adatom, a finer k-mesh than the energies' moved an energy of adsorption by up to 0.01 eV (0.7%), a wider cell (where the site was the same) by 0.010 eV (0.5%), and more held layers by 0.11 eV (5.8%), where the percentages are of those energies' mean size.", "method": "Plane-wave PAW DFT. rev-vdW-DF2 made the structures and vibrations, from starts that learned potentials proposed, and r²SCAN+rVV10, optB88-vdW and RPBE are single points on those structures. optB88-vdW is close kin to rev-vdW-DF2, so their agreement shows little, and RPBE has no dispersion, so it binds large fragments too weakly. A star marks what is adsorbed. Each fragment is alone in its cell on a clean face, where a film that grows is crowded and rough. Energies are electronic, with no zero-point energy unless they say so. The slab is Mo30Si24, with its lowest 21 atoms held, in a cell of 1.01 nm² by 20 Å, with a dipole correction. Its k-mesh is 2×2 shifted for structures and 3×3 for energies, which are extrapolated from a Gaussian smearing of 0.2 eV. Each energy had a search for lower electronic states. rev-vdW-DF2's also tested for a magnet, and the other methods have spin only where it found one. Free molecules and solids were relaxed in rev-vdW-DF2 too, in cells and meshes of their own, and each method has one cutoff for them and the slab. Atoms count as bonded within 1.22 times the sum of their covalent radii plus 0.1 Å, and hollows of different stacking aren't told apart. Wavenumbers are with the slab held still, so by the reduced mass the stretch of a bond to one of its atoms is too low, by up to about half where that atom is much the lighter.", "search": "The learned potential PET-MAD relaxed 32 starts, which were made by docking it at random sites. Another learned potential relaxed 48 more starts. DFT relaxed 3 of the proposed structures.", "known_errors": ["Against 9 binding energies of H, O and small molecules on Ru, Rh and Ir, derived from measurements, the mean absolute error was 0.33 eV (29% of the mean size) in rev-vdW-DF2, 0.49 (43%) in r²SCAN+rVV10, 0.33 (29%) in optB88-vdW and 0.29 (25%) in RPBE. In rev-vdW-DF2, all of them were too strong. RPBE's error is mostly that of NH₃ and two alkanes, which it binds too weakly or not at all. In rev-vdW-DF2, 7 differences between them of over 0.2 eV (0.61 on average) were 25% off, and 100% had the right sign. So rev-vdW-DF2 missed our pass mark (0.2 eV and 25%, with differences under 50% off and 85% right in sign). Trends between faces are barely tested. No measured case had a halogen, a precursor or a large ligand, or was on Mo or a compound.", "A random 75 early fragments were searched again, about three times as hard and from another seed. In rev-vdW-DF2 that found a state over 0.1 eV lower (3% of a mean formation energy) in 6 of them, by at most 0.8 eV. The larger ones among them had had about 50 to 65 starts on PET-MAD, where later ones have 112."], "formation_energy_eV": {"reaction": "H2O(g) → O* + H2(g)", "rev-vdW-DF2": -1.19, "r²SCAN+rVV10": -1.22, "optB88-vdW": -1.28, "RPBE": -0.75, "range": "0.53 eV, 48% of their mean size (0.09 eV without RPBE)", "signs": "agree"}, "in_rev-vdW-DF2": {"bonded": "O to 2 Mo and 1 Si", "bonds_to_the_slab_Å": {"O1–Si(s)": [1.75], "O1–Mo(s)": [2.11, 2.11]}, "bader_charge_e": -1.34, "work_function_eV": {"clean": 4.92, "with_it": 4.95}, "d_band_centre_of_the_bonded_atoms_when_clean_eV": -0.32, "largest_move_of_a_slab_atom_Å": 0.12, "wavenumbers_cm-1": "384 405 494", "poses_and_their_eV_above_it_on_the_structures_mesh": [["O to 2 Mo and 1 Si", 0.0], ["O to 2 Mo", 0.42], ["O to 2 Si", 0.47]], "structure_Å": "O1 0.00 0.00 0.15; Si(s) -1.05 0.98 -0.85; Mo(s) 1.78 0.28 -0.96; Mo(s) -0.14 -1.79 -0.96"}, "run_times": ["a search for a fragment's poses with the learned potential PET-MAD (55 atoms): 34 s on 16 vCPUs (Intel Xeon).", "relaxations with a learned potential, and not DFT (55 atoms): 3 s on one shared H100.", "rev-vdW-DF2 relaxation of a slab, 4 runs (54 to 55 atoms): 20 to 79 s each on 16 vCPUs (AMD EPYC, Intel Xeon).", "rev-vdW-DF2 single point on a slab, with a search for lower electronic states, 3 runs (54 to 55 atoms): 11 to 115 s each on 16 vCPUs (AMD EPYC).", "r²SCAN+rVV10 single point on a slab, with a search for lower electronic states, 2 runs (54 to 55 atoms): 53 to 190 s each on 16 vCPUs (AMD EPYC, Intel Xeon).", "optB88-vdW single point on a slab, with a search for lower electronic states, 2 runs (54 to 55 atoms): 24 to 29 s each on 16 vCPUs (AMD EPYC).", "RPBE single point on a slab, with a search for lower electronic states, 2 runs (54 to 55 atoms): 32 to 50 s each on 16 vCPUs (Intel Xeon).", "rev-vdW-DF2 force constants of an adsorbate by finite differences in the DFT code (55 atoms): 65 s on 16 vCPUs (Intel Xeon)."]}